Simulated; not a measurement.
{"step": "CH3C(CH2)(CH3)NH2* → CH3C(CH)(CH3)NH2* + H*", "face": "Ru(0001)", "about": "Part of a network of reactions for the thermal atomic layer deposition of Ru on itself. The slab was cut from the crystal at rev-vdW-DF2's lattice (a = 2.711, c = 4.276 Å), and is 6.4 Å thick, with its lowest 50% of atoms held. In rev-vdW-DF2's tests of this slab with Cl, CO and an adatom, a finer k-mesh than the energies' moved an energy of adsorption by up to 0.01 eV (0.5%), a wider cell (where the site was the same) by 0.01 eV (0.6%), and more held layers by 0.07 eV (3.3%), where the percentages are of those energies' mean size.", "method": "Plane-wave PAW DFT in our DFT code. rev-vdW-DF2 made the structures and vibrations, from starts that learned potentials proposed, and r²SCAN+rVV10, optB88-vdW and RPBE are single points on those structures. optB88-vdW is close kin to rev-vdW-DF2, so their agreement shows little, and RPBE has no dispersion, so it binds large fragments too weakly. A star marks what is adsorbed. Each fragment is alone in its cell on a clean face, where a film that grows is crowded and rough. Energies are electronic, with no zero-point energy unless they say so. The slab is Ru64, with its lowest 32 atoms held, in a cell of 1.02 nm² by 25 Å, with a dipole correction. Its k-mesh is 2×2 shifted for structures and 3×3 shifted for energies, which are extrapolated from a Gaussian smearing of 0.2 eV. Each energy had a search for lower electronic states. rev-vdW-DF2's also tested for a magnet, and the other methods have spin only where it found one. Wavenumbers are with the slab held still, so by the reduced mass the stretch of a bond to one of its atoms is too low, by up to about half where that atom is much the lighter. Reactants and products are each at their lowest found, and apart, from runs that aren't among those timed here. Atoms count as bonded within 1.22 times the sum of their covalent radii plus 0.1 Å, and hollows of different stacking aren't told apart.", "search": "The learned potential PET-MAD began 18 scans and 40 guesses with the bonds half made, and refined the lowest, which it also tried at 24 other places. Another learned potential climbed from 32 copies of the lowest tops. DFT tried 2 of the lowest paths, and a lower one may exist. Moves between sites and conformers are taken to be faster than the step. One calculator jumped between all these structures, which is the likely cause of any warning on its trajectory's energy.", "known_errors": ["Against 15 barriers of small molecules on Ru, Rh, Ir and NiAl, derived from measurements (three are those of functionals that match molecular beams, one of them RPBE), the mean absolute error was 0.41 eV (46% of the mean size) in rev-vdW-DF2, 0.50 (55%) in r²SCAN+rVV10, 0.35 (39%) in optB88-vdW and 0.16 (18%) in RPBE. On average rev-vdW-DF2 put the 7 from the gas 0.56 eV (77%) too low, the 5 splittings on the surface 0.29 eV (31%) too low and the 3 recombinations 0.28 eV (22%) too high. In rev-vdW-DF2, 29 differences between them of over 0.2 eV (0.87 on average) were 58% off, and 86% had the right sign. So rev-vdW-DF2 missed our pass mark (0.2 eV and 25%, with differences under 50% off and 85% right in sign). RPBE met it. Trends between faces are barely tested. No measured case had a halogen, a precursor or a large ligand, or was on Mo or a silicide.", "A random 162 steps were searched again on PET-MAD alone, about three times as hard and from another seed. In rev-vdW-DF2 its top was over 0.1 eV lower (about 14% of a typical barrier) in 24, and that much higher in 11. Only 10 of the lower ones were converged saddles that lead to the products, and those were at most 0.5 eV lower.", "As a test of the program alone, VASP made r²SCAN+rVV10 single points on the same structures for 1099 steps of smaller fragments without spin. Its barriers differed from our DFT code's by a mean 0.004 eV (0.6% of their mean size), and by at most 0.03."], "outcome": "The top is a saddle that was converged on DFT's forces, with a negative curvature along its mode. DFT relaxations from its two sides gave the structures before and after it. Those could stop at 0.05 eV/Å, so either may be a shelf and no true minimum.", "top_above_the_reactants_eV": {"rev-vdW-DF2": 0.34, "r²SCAN+rVV10": 0.36, "optB88-vdW": 0.38, "RPBE": 0.39, "range": "0.05 eV, 14% of their mean size (0.04 eV without RPBE)"}, "reaction_energy_eV": {"rev-vdW-DF2": -0.33, "r²SCAN+rVV10": -0.37, "optB88-vdW": -0.25, "RPBE": -0.23, "range": "0.14 eV, 47% of their mean size (0.12 eV without RPBE)", "signs": "agree"}, "rates": {"about": "By transition-state theory, at kT/h over the highest in free energy of the top and the two sides, with no tunnelling, diffusion or count of equivalent paths. Where two fragments meet, a constant is per site, and is to be multiplied by both coverages. The adsorbate's atoms vibrate harmonically on a rigid slab, with imaginary modes and those under 50 cm⁻¹ raised to that, which understates the entropy of what is loosely bound.", "°C": [200, 300, 400], "forward": {"rev-vdW-DF2_zero_point_change_to_the_top_eV": -0.12, "rev-vdW-DF2_prefactor_over_the_top_at_300_°C_per_s": "8.9e+12", "log10_rate_constant_per_s": {"rev-vdW-DF2": [10.5, 11.0, 11.4], "r²SCAN+rVV10": [10.3, 10.9, 11.2], "optB88-vdW": [10.1, 10.7, 11.1], "RPBE": [10.0, 10.6, 11.0], "range": [0.5, 0.4, 0.4], "range_without_RPBE": [0.4, 0.3, 0.3]}}, "backward": {"rev-vdW-DF2_zero_point_change_to_the_top_eV": 0.03, "rev-vdW-DF2_prefactor_over_the_top_at_300_°C_per_s": "8.6e+12", "log10_rate_constant_per_s": {"rev-vdW-DF2": [5.5, 6.8, 7.8], "r²SCAN+rVV10": [4.9, 6.3, 7.4], "optB88-vdW": [5.9, 7.1, 8.0], "RPBE": [5.9, 7.2, 8.1], "range": [1.0, 0.9, 0.7], "range_without_RPBE": [1.0, 0.8, 0.6]}}}, "in_rev-vdW-DF2": {"apart": {"CH3C(CH2)(CH3)NH2*": "C to 2 Ru; H to 1 Ru; N to 1 Ru", "CH3C(CH)(CH3)NH2*": "C to 3 Ru; N to 1 Ru", "H*": "H to 3 Ru"}, "along_the_path": {"before": {"eV_against_the_top_on_the_structures_mesh": -0.34, "parting_C1–H2_Å": 1.17, "bonded": "C to 2 Ru; H to 1 Ru; N to 1 Ru"}, "top": {"eV_against_the_top_on_the_structures_mesh": 0.0, "parting_C1–H2_Å": 1.64, "bonded": "C to 2 Ru; H to 1 Ru; N to 1 Ru"}, "after": {"eV_against_the_top_on_the_structures_mesh": -0.57, "parting_C1–H2_Å": 2.84, "bonded": "C to 2 Ru; H to 3 Ru; N to 1 Ru"}}, "at_the_top": {"bonds_to_the_slab_Å": {"C1–Ru(s)": [2.12, 2.17], "H2–Ru(s)": [1.66], "N13–Ru(s)": [2.18]}, "own_bonds_Å": {"C1–C4": 1.54, "C4–C5": 1.53, "C4–C9": 1.54, "C4–N13": 1.51}, "bader_charge_e": -0.24, "bader_charges_e": {"C1": -0.31, "C4": 0.32, "C5": 0.01, "C9": 0.01, "N13": -0.97}, "work_function_eV": {"clean": 5.3, "with_it": 4.11}, "d_band_centre_of_the_bonded_atoms_when_clean_eV": -1.46, "largest_move_of_a_slab_atom_Å": 0.09, "wavenumbers_cm-1": "804i 68 87 102 203 236 241 255 312 364 382 411 502 540 562 608 751 880 903 915 920 980 1023 1039 1110 1183 1219 1253 1342 1364 1416 1426 1442 1447 1557 1887 2836 2909 2930 2975 2998 3013 3018 3308 3383", "structure_Å": "C1 0.00 0.00 1.74; H2 0.76 -1.45 1.71; H3 -0.88 -0.44 2.25; C4 0.87 0.66 2.83; C5 0.16 1.90 3.38; H6 0.73 2.33 4.22; H7 0.05 2.67 2.59; H8 -0.85 1.64 3.74; C9 1.17 -0.31 3.98; H10 0.23 -0.65 4.45; H11 1.70 -1.20 3.61; H12 1.78 0.17 4.75; N13 2.17 1.09 2.21; H14 2.49 1.97 2.61; H15 2.90 0.39 2.41; Ru(s) -0.52 1.17 0.05; Ru(s) 0.83 -1.13 0.09; Ru(s) 2.20 1.23 0.03"}}, "run_times": ["a search for a fragment's poses with the learned potential PET-MAD (79 atoms): 735 s on 16 vCPUs (AMD EPYC).", "a search for a step's saddles with the learned potential PET-MAD (79 atoms): 488 s on 16 vCPUs (AMD EPYC).", "rev-vdW-DF2 search for a saddle and its ends in our DFT code, with the learned potential PET-MAD choosing the steps (79 atoms): 644 s on 16 vCPUs (AMD EPYC).", "rev-vdW-DF2 relaxation of a slab in our DFT code (64 atoms): 29 s on 16 vCPUs (AMD EPYC).", "rev-vdW-DF2 single point on a slab in our DFT code, with a search for lower electronic states, 3 runs (64 to 79 atoms): 18 to 395 s each on 16 vCPUs (AMD EPYC).", "r²SCAN+rVV10 single point on a slab in our DFT code, with a search for lower electronic states, 2 runs (64 to 79 atoms): 115 to 233 s each on 16 vCPUs (AMD EPYC).", "optB88-vdW single point on a slab in our DFT code, with a search for lower electronic states, 2 runs (64 to 79 atoms): 35 to 48 s each on 16 vCPUs (AMD EPYC).", "RPBE single point on a slab in our DFT code, with a search for lower electronic states, 2 runs (64 to 79 atoms): 31 to 70 s each on 16 vCPUs (AMD EPYC).", "searches for saddles and their ends with a learned potential, and not DFT (79 atoms): 9 s on one shared H100.", "rev-vdW-DF2 force constants of an adsorbate by finite differences in our DFT code, 3 runs (79 atoms): 557 to 586 s each on 16 vCPUs (AMD EPYC)."]}